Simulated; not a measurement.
{"subject": "A step of wet etching: the In–P bond of In(OH)₂(H₂O)–PH₂, attacked in water by H₃O⁺ (hydrolysis), with 4 further water molecules", "context": "The cluster is a free molecule that stands for one site of InP, with no lattice to hold it. A metal starts with at most four neighbours here, fewer than it has in many solids, and so may react far more easily than its film. Its levels include its uptake of water, which is taken to be fast, so they aren't like for like with a nonmetal's. It can take up only the case's own few waters, which it shares with any second metal, so it may still have too few. The etchant is met in acid baths. Clusters and etchants are crossed systematically, so this needn't be a workable etch, and one step's rate isn't a film's etch rate.", "cluster_smiles": "[OH][In:1]([OH])(<-[OH2])[PH2:2]", "etchant_smiles": "[OH3+:3]", "numbered_atoms": "1 is the centre, 2 leaves it, and 3 or an atom like it attacks. Protons on N, O, S and halogens are free to move, so the names are of the starting forms.", "total_charge": 1, "method": {"search": "A learned potential (OrbMol-v2), with a correction for the solvent that we fitted to DFT, searched at random for the complexes, intermediates and saddles, with protons passing directly or by way of the other molecules. It kept only paths on which the named etchant breaks the named bond, though a water may bind the centre too, and which leave the cluster's other bonds whole. So an attack by another of the molecules, on another bond or on a capping group may be faster. Most of that search ran on a quicker network that we taught to copy the potential, which then refined the lowest. A second search tried more of the waters on each metal, and other ways of sharing them and their protons, at the minima and saddles of the likelier paths, and a third did so again at those that then seemed to decide the barrier. DFT converged those that seemed clearly lower, and ωB97M-V chose among them. B3LYP-D4 binds each of a metal's ligands about 10 kJ/mol more weakly than ωB97M-V. That, and its liking for H₃O⁺, were then allowed for in choosing those forms, the paths and the side wells. All structures are closed shells, so no path by way of radicals, or of the solid's own electrons and holes, was searched.", "structures_and_vibrations": "B3LYP-D4 in PySCF, in a C-PCM continuum of water with SMD's radii (but at least 2 Å for metals), then converged the lowest candidates, followed each saddle downhill to both its ends by relaxations in short steps, and gave the vibrations, by differences of its forces. Its basis is def2-SVP on H to F, and def2-TZVP on heavier atoms without the main groups' f functions, with diffuse functions on N, chalcogens and halogens. Every structure, vibration and energy here is from DFT or beyond. ", "energies": "Final energies are single points by PySCF, in the def2-TZVPD basis with density fitting, in SMD's continuum of water at 25 °C, with SMD18's radii for Br and I and at least 2 Å for each metal. Elements past Kr have def2's scalar-relativistic core potentials, and there is no other relativity, no spin–orbit coupling and no counterpoise correction. The second continuum is C-PCM, with 1.2 times the van der Waals radii (1.32 Å for H, and at least 2.4 Å for metals) and no surface tensions. The values in a vacuum are on the same structures. There most ions with two or more negative charges don't bind their last electrons, which only the basis holds in. CCSD(T) is a composite estimate of its basis limit in a vacuum, with ωB97M-V's solvation energy added: Hartree–Fock in quadruple zeta, MP2's correlation extrapolated from triple and quadruple zeta (both by PySCF), and Psi4's DLPNO-CCSD(T) less its local MP2 in triple zeta, with its normal cut-offs, but for a tight one on pairs and looser ones on triples. The bases are jun-cc-pV(n+d)Z for H, B to F and Al to Cl, cc-pwCVnZ for the d block, and aug-cc-pwCVnZ less its highest diffuse shell for the heavier p block, with core potentials from Cu on. The d block's outer cores and the heavier p block's d shells are correlated, and other cores are frozen. On 14 small reactions of ours, the local approximation was 0.014 eV (0.6% of their mean size) from canonical CCSD(T) on average, and at most 0.04 eV (3%), and bound every complex a little too weakly.", "charges_and_bond_orders": "Charges, Wiberg's bond orders (both in intrinsic atomic orbitals) and frontier levels are ωB97M-V's in SMD. Atoms are numbered by their lines in that point's own structure, and angles are in degrees.", "free_energies": "A free energy adds to each method's energy the zero-point and thermal terms of a rigid rotor and harmonic oscillator, with Grimme's free-rotor entropy for soft modes, at 1 mol/L. Each state is the lowest arrangement that was found for it, with no symmetry number or entropy of conformers, so values are for one bond. Changes of conformer and of hydrogen bonds, the moves of protons away from an intermediate's centre or within the reactants' and products' complexes, and a metal's uptake of water are all taken to be fast.", "barriers_and_rates": "The barrier is the largest rise in free energy along the path, from the separate reactants, their complex, or any intermediate that is reached before that rise's top. B3LYP-D4, with estimated thermal terms, judges which minima off the path are so reached. But where such a minimum seemed deep enough to raise the barrier, and its way in lay within about 30 kJ/mol of that top, ωB97M-V at 25 °C settles it for all methods. Every method's barrier is along the path that is lowest by ωB97M-V, which needn't be its own lowest. Rates are Eyring's, with no tunnelling or recrossing. The continuum is that of pure water at 25 °C at every temperature, which is a rough stand-in for a hot or concentrated bath, and its own entropy is counted in the energy. Bringing molecules together costs a gas's entropy here, so a barrier from the separate reactants probably grows too fast with temperature, by roughly 15 kJ/mol in 100 K, and these rates give no reliable activation energy."}, "known_errors": "These calculations missed their check against measurements, in every method. On 31 measured rates of molecules in water, ωB97M-V's barriers are 13 kJ/mol (17%) off on average, which is over a hundredfold in rate. It orders 49 of 53 clearly different pairs of molecules' rates rightly, but its differences are about as far off as the measured ones are large. Against 19 etch rates of Si, Ge and their compounds, each taken as one site's barrier, it's 27 kJ/mol (30%) off, and orders only 16 of 21 clear pairs rightly, so it doesn't predict selectivities. Its 22 activation energies are 30 kJ/mol (51%) too low on average. No molecule tested an oxidation, fluoride's attack on Si, or any bond of Si or Ge but Si–O, and nothing tested HfO₂, ZrO₂, a low-k film or any III–V compound but AlN. For metals, ωB97M-V's barriers are 15 kJ/mol (29%) too low on average for eight exchanges on dissolved Al and Ga. Against nine etch rates of metals' oxides they are 44 (54%) too low, and order only 8 of 14 clear pairs rightly. Water's own path also runs in such a bath, so a barrier above water's doesn't mean that this etchant slows the step. In our own tests, three new searches in place of the one, with an earlier and less thorough way of following them up, moved 102 barriers by 4 kJ/mol (6%) on average, 13 of them by over 10, and by at most 26. Converging and vibrating the structures again in a triple-zeta basis on every atom moved 21 smaller cases' barriers by 1.2 kJ/mol (1.4%) on average, and by at most 4. The forces leave out the grid's response. Adding it, on a finer grid, moved 34 structures' free energies by 0.3 kJ/mol on average (0.4% of a typical barrier), and by at most 3.", "separate_reactants": {"about": "The zero of every level is the cluster alone at 1 mol/L, and the etchant together with its waters at 1 mol/L, each in the continuum. Its metal has taken up no more water there, so the other levels include any that it then binds.", "cluster": {"centre": "In2", "centre's_charge": 1.38, "centre's_neighbours": [{"atoms": "In2–P5", "group": "PH₂, which leaves", "length_ang": 2.504, "bond_order": 0.9, "charge": -0.27}, {"atoms": "In2–O1", "group": "OH", "length_ang": 2.073, "bond_order": 0.56, "charge": -1.01, "hydrogen_bonds_accepted": 0, "angle_from_the_leaving_atom": 126}, {"atoms": "In2–O3", "group": "OH", "length_ang": 2.071, "bond_order": 0.56, "charge": -1.01, "hydrogen_bonds_accepted": 0, "angle_from_the_leaving_atom": 129}, {"atoms": "In2–O4", "group": "OH₂", "length_ang": 2.327, "bond_order": 0.24, "charge": -0.73, "hydrogen_bonds_accepted": 0, "angle_from_the_leaving_atom": 102}], "highest_filled_eV": -9.118, "lowest_empty_eV": 0.24}, "etchant_with_its_waters": {"molecules": "H₃O⁺ + 4 H₂O", "highest_filled_eV": -11.973}}, "mechanism": "hydrolysis, in which the metal's uptake of water isn't counted as a step of its own", "lowest_path_found": [{"point": "the reactants' complex", "molecules": "InH₉PO₄⁺ + 4 H₂O", "free_energy_at_25_C_kJ_per_mol": {"ωB97M-V": -47.9, "PBE0-D3(BJ)": -47.3, "r²SCAN-D4": -51.1, "LC-ωPBE-D3(BJ)": -42.2, "ωB97M-V in C-PCM": -64.6}, "energy_without_thermal_terms_by_ωB97M-V_kJ_per_mol": -125.1, "centre": "In2", "centre's_charge": 1.36, "centre's_neighbours": [{"atoms": "In2–P5", "group": "PH₂, which leaves", "length_ang": 2.497, "bond_order": 0.94, "charge": -0.24}, {"atoms": "In2–O1", "group": "OH₂", "length_ang": 2.369, "bond_order": 0.24, "charge": -0.74, "hydrogen_bonds_accepted": 0, "angle_from_the_leaving_atom": 98}, {"atoms": "In2–O3", "group": "OH₂", "length_ang": 2.358, "bond_order": 0.24, "charge": -0.74, "hydrogen_bonds_accepted": 0, "angle_from_the_leaving_atom": 98}, {"atoms": "In2–O4", "group": "OH", "length_ang": 2.078, "bond_order": 0.52, "charge": -0.93, "hydrogen_bonds_accepted": 1, "angle_from_the_leaving_atom": 140}, {"atoms": "In2–O8", "group": "OH₂", "length_ang": 2.235, "bond_order": 0.32, "charge": -0.75, "hydrogen_bonds_accepted": 0, "angle_from_the_leaving_atom": 117}]}, {"point": "saddle 1", "what": "Between the two ends of its descents, H18 moves from O6 to P5.", "unstable_mode_per_cm": "1100i", "that_mode_mostly_changes": ["O6–H18", "P5–H18"], "free_energy_at_25_C_kJ_per_mol": {"ωB97M-V": 48.0, "PBE0-D3(BJ)": 36.0, "r²SCAN-D4": 28.2, "LC-ωPBE-D3(BJ)": 35.6, "ωB97M-V in C-PCM": 35.3}, "energy_without_thermal_terms_by_ωB97M-V_kJ_per_mol": -19.2, "centre": "In2", "centre's_charge": 1.44, "centre's_neighbours": [{"atoms": "In2–P5", "group": "PH₃, which leaves", "length_ang": 2.528, "bond_order": 0.72, "charge": -0.02}, {"atoms": "In2–O1", "group": "OH", "length_ang": 2.049, "bond_order": 0.62, "charge": -0.98, "hydrogen_bonds_accepted": 0, "angle_from_the_leaving_atom": 134}, {"atoms": "In2–O3", "group": "OH", "length_ang": 2.116, "bond_order": 0.46, "charge": -0.9, "hydrogen_bonds_accepted": 2, "angle_from_the_leaving_atom": 108}, {"atoms": "In2–O4", "group": "OH₂", "length_ang": 2.351, "bond_order": 0.24, "charge": -0.74, "hydrogen_bonds_accepted": 0, "angle_from_the_leaving_atom": 95}, {"atoms": "In2–O7", "group": "OH₂", "length_ang": 2.371, "bond_order": 0.23, "charge": -0.74, "hydrogen_bonds_accepted": 0, "angle_from_the_leaving_atom": 90}], "other_changing_bonds": [{"atoms": "P5–H18", "length_ang": 1.626, "bond_order": 0.62}, {"atoms": "O6–H18", "length_ang": 1.331, "bond_order": 0.32}]}, {"point": "intermediate 1", "what": "an intermediate with the bond whole, and no new group other than water on the metal", "molecules": "InH₁₁PO₅⁺ + 3 H₂O", "free_energy_at_25_C_kJ_per_mol": {"ωB97M-V": -19.6, "PBE0-D3(BJ)": -11.1, "r²SCAN-D4": -27.5, "LC-ωPBE-D3(BJ)": -27.0, "ωB97M-V in C-PCM": -38.3}, "energy_without_thermal_terms_by_ωB97M-V_kJ_per_mol": -84.6, "centre": "In2", "centre's_charge": 1.49, "centre's_neighbours": [{"atoms": "In2–P5", "group": "PH₃, which leaves", "length_ang": 2.711, "bond_order": 0.48, "charge": 0.21}, {"atoms": "In2–O1", "group": "OH₂", "length_ang": 2.293, "bond_order": 0.27, "charge": -0.74, "hydrogen_bonds_accepted": 0, "angle_from_the_leaving_atom": 91}, {"atoms": "In2–O3", "group": "OH", "length_ang": 2.118, "bond_order": 0.47, "charge": -0.89, "hydrogen_bonds_accepted": 2, "angle_from_the_leaving_atom": 91}, {"atoms": "In2–O4", "group": "OH₂", "length_ang": 2.284, "bond_order": 0.27, "charge": -0.74, "hydrogen_bonds_accepted": 0, "angle_from_the_leaving_atom": 178}, {"atoms": "In2–O7", "group": "OH", "length_ang": 2.096, "bond_order": 0.52, "charge": -0.94, "hydrogen_bonds_accepted": 1, "angle_from_the_leaving_atom": 96}, {"atoms": "In2–O10", "group": "OH₂", "length_ang": 2.289, "bond_order": 0.27, "charge": -0.74, "hydrogen_bonds_accepted": 0, "angle_from_the_leaving_atom": 94}], "imaginary_modes_counted_as_real_per_cm": ["23i"]}, {"point": "saddle 2", "what": "Between the two ends of its descents, In2–P5 breaks.", "unstable_mode_per_cm": "54i", "that_mode_mostly_changes": ["In2–P5"], "free_energy_at_25_C_kJ_per_mol": {"ωB97M-V": -11.9, "PBE0-D3(BJ)": 5.6, "r²SCAN-D4": -8.2, "LC-ωPBE-D3(BJ)": -9.2, "ωB97M-V in C-PCM": -19.4}, "energy_without_thermal_terms_by_ωB97M-V_kJ_per_mol": -68.3, "centre": "In2", "centre's_charge": 1.58, "centre's_neighbours": [{"atoms": "In2–P5", "group": "PH₃, which leaves", "length_ang": 3.647, "bond_order": 0.12, "charge": 0.08}, {"atoms": "In2–O1", "group": "OH", "length_ang": 2.038, "bond_order": 0.63, "charge": -0.98, "hydrogen_bonds_accepted": 0, "angle_from_the_leaving_atom": 76}, {"atoms": "In2–O3", "group": "OH₂", "length_ang": 2.213, "bond_order": 0.32, "charge": -0.74, "hydrogen_bonds_accepted": 0, "angle_from_the_leaving_atom": 157}, {"atoms": "In2–O4", "group": "OH₂", "length_ang": 2.275, "bond_order": 0.28, "charge": -0.73, "hydrogen_bonds_accepted": 0, "angle_from_the_leaving_atom": 74}, {"atoms": "In2–O7", "group": "OH", "length_ang": 2.055, "bond_order": 0.55, "charge": -0.93, "hydrogen_bonds_accepted": 1, "angle_from_the_leaving_atom": 72}, {"atoms": "In2–O10", "group": "OH₂", "length_ang": 2.292, "bond_order": 0.27, "charge": -0.73, "hydrogen_bonds_accepted": 0, "angle_from_the_leaving_atom": 117}]}, {"point": "the products' complex", "molecules": "InH₁₀O₆⁺ + H₃P + 2 H₂O", "free_energy_at_25_C_kJ_per_mol": {"ωB97M-V": -25.1, "PBE0-D3(BJ)": -5.9, "r²SCAN-D4": -25.8, "LC-ωPBE-D3(BJ)": -24.1, "ωB97M-V in C-PCM": -37.6}, "energy_without_thermal_terms_by_ωB97M-V_kJ_per_mol": -81.6, "centre": "In2", "centre's_charge": 1.6, "centre's_neighbours": [{"atoms": "In2–P5", "group": "PH₃, which leaves", "length_ang": 4.465, "bond_order": 0, "charge": 0.07}, {"atoms": "In2–O1", "group": "OH₂", "length_ang": 2.283, "bond_order": 0.28, "charge": -0.74, "hydrogen_bonds_accepted": 0}, {"atoms": "In2–O3", "group": "OH₂", "length_ang": 2.311, "bond_order": 0.25, "charge": -0.71, "hydrogen_bonds_accepted": 0}, {"atoms": "In2–O4", "group": "OH", "length_ang": 2.078, "bond_order": 0.53, "charge": -0.94, "hydrogen_bonds_accepted": 1}, {"atoms": "In2–O6", "group": "OH₂", "length_ang": 2.284, "bond_order": 0.28, "charge": -0.74, "hydrogen_bonds_accepted": 0}, {"atoms": "In2–O7", "group": "OH₂", "length_ang": 2.272, "bond_order": 0.27, "charge": -0.72, "hydrogen_bonds_accepted": 0}, {"atoms": "In2–O10", "group": "OH", "length_ang": 2.077, "bond_order": 0.53, "charge": -0.94, "hydrogen_bonds_accepted": 1}], "imaginary_modes_counted_as_real_per_cm": ["6i"]}], "barrier": {"at_25_C_kJ_per_mol": {"ωB97M-V": 95.9, "PBE0-D3(BJ)": 83.3, "r²SCAN-D4": 79.3, "LC-ωPBE-D3(BJ)": 77.9, "ωB97M-V in C-PCM": 99.8}, "range_over_the_methods_kJ_per_mol": 21.9, "that_range_as_percent_of_ωB97M-V's_barrier": 23, "by_ωB97M-V_it_runs": "from the reactants' complex to saddle 1", "its_parts_by_ωB97M-V_kJ_per_mol": {"energy_in_a_vacuum": 152.3, "the_continuum": -46.5, "zero_point_energy": -13.0, "thermal_enthalpy": -2.5, "minus_T_times_entropy": 5.6}, "the_same_rise_by_the_structures'_B3LYP-D4_kJ_per_mol": 89.2}, "rates": [{"celsius": 25, "barrier_by_ωB97M-V_kJ_per_mol": 95.9, "log10_of_the_rate_per_second_with_1_mol_per_L_of_etchant": {"ωB97M-V": -4.0, "PBE0-D3(BJ)": -1.8, "r²SCAN-D4": -1.1, "LC-ωPBE-D3(BJ)": -0.8, "ωB97M-V in C-PCM": -4.7}}, {"celsius": 80, "barrier_by_ωB97M-V_kJ_per_mol": 96.8, "log10_of_the_rate_per_second_with_1_mol_per_L_of_etchant": {"ωB97M-V": -1.4, "PBE0-D3(BJ)": 0.4, "r²SCAN-D4": 1.0, "LC-ωPBE-D3(BJ)": 1.2, "ωB97M-V in C-PCM": -2.0}}, {"celsius": 160, "barrier_by_ωB97M-V_kJ_per_mol": 98.0, "log10_of_the_rate_per_second_with_1_mol_per_L_of_etchant": {"ωB97M-V": 1.1, "PBE0-D3(BJ)": 2.7, "r²SCAN-D4": 3.1, "LC-ωPBE-D3(BJ)": 3.3, "ωB97M-V in C-PCM": 0.7}}], "net_reaction": {"about": "That bond's reaction with the neutral reagent, between separate molecules in the continuum with no explicit water, each at 1 mol/L but for water, which is pure. Against eight measured equilibria, ωB97M-V's net reactions are 28 kJ/mol (109%) too favourable for the four in which HF replaces a borate's OH, and 6 (47%) off on average for the rest.", "smiles": "O + [OH][In]([OH])(<-[OH2])[PH2] >> P + [OH][In]([OH])([OH])<-[OH2]", "free_energy_at_25_C_kJ_per_mol": {"ωB97M-V": 22.1, "PBE0-D3(BJ)": 33.1, "r²SCAN-D4": 24.9, "LC-ωPBE-D3(BJ)": 20.2, "CCSD(T)": 21.9, "ωB97M-V in C-PCM": 24.3}, "energy_without_thermal_terms_by_ωB97M-V_kJ_per_mol": 41.6}, "starts_in_the_search": 10757, "series": ["In(OH)₂(H₂O) bound to an element of group V, in which what changes is the group that leaves", "M(OH)₂(H₂O)–PH₂, in which what changes is the element M", "In(OH)₂(H₂O)–PH₂ with each etchant"], "structures_ang": {"the separate cluster": ["O -0.096 2.036 -0.997", "In -0.152 0.070 -0.342", "O -2.199 -0.235 -0.430", "O -0.206 0.541 1.936", "P 1.709 -1.598 -0.503", "H 0.818 2.290 -1.194", "H -2.398 -1.174 -0.298", "H -0.864 1.218 2.169", "H 0.638 0.872 2.288", "H 0.824 -2.685 -0.745", "H 1.926 -1.335 -1.884"], "the reactants' complex": ["O -2.004 -1.608 -0.567", "In -0.541 -0.125 -1.696", "O 1.272 1.307 -2.170", "O -1.235 1.368 -0.428", "P -0.891 -0.992 -4.011", "O -0.422 -2.147 1.565", "O 0.290 1.826 1.646", "O 1.025 -1.131 -0.460", "O 2.455 1.054 0.250", "O -0.404 -0.165 3.378", "H -2.176 -2.414 -1.080", "H 1.829 1.407 -1.357", "H -2.136 1.158 -0.141", "H 0.294 -0.250 4.046", "H -2.304 -1.042 -3.862", "H -0.892 0.311 -4.582", "H -1.565 -1.910 0.269", "H -0.418 -1.476 2.303", "H -0.273 -3.014 1.972", "H 1.792 1.441 0.880", "H 0.164 2.743 1.932", "H 0.979 2.201 -2.408", "H 0.613 -1.566 0.335", "H 1.676 -0.468 -0.114", "H 3.335 1.199 0.628", "H -0.132 0.604 2.814", "H -0.332 1.687 0.859"], "saddle 1": ["O 2.755 0.798 2.503", "In 1.391 0.448 1.014", "O -0.374 -0.607 1.514", "O 0.163 2.407 1.445", "P 1.412 0.767 -1.493", "O -0.625 -1.151 -2.406", "O 2.339 -1.709 0.753", "O -0.100 -2.608 -0.193", "O -2.791 0.286 -1.773", "O -2.170 1.161 0.752", "H 2.638 1.700 2.838", "H -0.387 -0.844 2.454", "H 0.443 3.160 0.899", "H -0.767 2.199 1.174", "H 2.725 0.580 -1.965", "H 1.178 2.120 -1.795", "H -1.464 -0.642 -2.200", "H 0.324 -0.257 -2.133", "H -0.553 -3.434 0.034", "H 1.637 -2.253 0.324", "H 3.106 -1.740 0.159", "H -0.506 -1.787 -1.647", "H -0.345 -1.940 0.515", "H -2.604 0.655 -0.872", "H -2.882 1.059 -2.351", "H -2.932 1.233 1.345", "H -1.611 0.401 1.102"], "intermediate 1": ["O -0.904 -1.839 -1.139", "In 0.049 0.086 -0.336", "O -0.590 -0.431 1.616", "O 1.934 -1.148 0.041", "P -2.239 1.465 -0.795", "O 0.150 -1.647 -3.577", "O 0.920 0.480 -2.200", "O -0.178 1.836 2.939", "O 1.377 -1.957 2.521", "O 1.119 1.875 0.609", "H -0.557 -1.974 -2.067", "H -1.471 -0.835 1.591", "H 1.927 -1.492 0.979", "H 2.751 -0.635 -0.059", "H -2.479 1.950 -2.095", "H -3.440 0.778 -0.531", "H 0.916 -2.205 -3.779", "H 0.564 1.300 -2.573", "H -0.651 -2.628 -0.632", "H -2.419 2.632 -0.028", "H 0.526 -0.805 -3.178", "H -0.974 2.386 2.988", "H -0.478 0.961 2.559", "H 1.835 -1.506 3.246", "H 0.566 -1.403 2.327", "H 0.689 2.069 1.491", "H 1.055 2.688 0.083"], "saddle 2": ["O -1.960 -2.131 0.679", "In -0.707 -0.576 0.271", "O -0.718 -0.119 -1.895", "O 1.091 -1.850 -0.296", "P 0.565 -1.927 3.411", "O 2.296 1.868 -0.528", "O 0.488 0.850 1.143", "O -2.192 2.169 -1.953", "O 1.957 -0.180 -2.211", "O -2.526 0.814 0.396", "H -1.432 -2.914 0.896", "H 0.214 -0.058 -2.231", "H 1.689 -1.987 0.458", "H 1.611 -1.374 -0.996", "H -0.292 -1.119 4.203", "H 0.421 -3.088 4.216", "H 2.226 0.617 -1.676", "H -0.063 1.536 1.551", "H 1.631 1.522 0.136", "H 1.762 -1.486 4.033", "H -1.167 0.745 -2.075", "H -2.912 2.258 -2.597", "H -1.756 3.036 -1.929", "H 2.561 -0.245 -2.965", "H 3.138 1.910 -0.051", "H -3.368 0.331 0.411", "H -2.558 1.399 -0.402"], "the products' complex": ["O 0.271 1.230 1.503", "In -0.376 -0.515 0.182", "O -2.528 -0.371 1.013", "O 0.088 -1.883 1.675", "P 2.661 2.438 -1.230", "O -1.045 -2.239 -1.157", "O 1.735 -0.691 -0.639", "O -0.797 3.152 0.004", "O -0.813 -4.157 0.675", "O -0.820 0.861 -1.310", "H -0.075 2.077 1.099", "H -3.161 0.027 0.391", "H 2.354 -1.092 -0.006", "H -0.259 -1.584 2.528", "H 2.690 3.296 -0.103", "H 3.851 2.927 -1.825", "H -0.969 -3.089 -0.635", "H -0.866 2.377 -0.629", "H -0.081 1.188 2.407", "H 1.771 3.228 -1.998", "H -0.497 -2.351 -1.951", "H 2.111 0.198 -0.853", "H -2.912 -1.228 1.263", "H -0.086 -4.791 0.579", "H -0.434 -3.386 1.193", "H -0.177 3.773 -0.407", "H -1.635 0.607 -1.768"]}, "run_times": ["search by a learned potential (OrbMol-v2) plus a model of solvation (27 atoms): 713 s on 32 vCPUs (AMD EPYC).", "convergence of saddles, with the descents to their ends, by B3LYP-D4 in C-PCM water, in PySCF, 2 runs (27 atoms): 659 to 918 s each on 8 vCPUs (Intel Xeon).", "relaxation of the lowest candidates by B3LYP-D4 in C-PCM water, in PySCF, 4 runs (27 atoms): 388 to 580 s each on 8 vCPUs (AMD EPYC, Intel Xeon).", "search by a learned potential (OrbMol-v2) plus a model of solvation, 5 runs (11 to 27 atoms): 74 to 896 s each on 16 vCPUs (AMD EPYC, Intel Xeon).", "vibrations by B3LYP-D4 in C-PCM water, in PySCF, 5 runs (27 atoms): 838 to 1,535 s each on 16 vCPUs (AMD EPYC, Intel Xeon).", "def2-TZVPD single points in PySCF, in four functionals in SMD water, and in ωB97M-V also in C-PCM and a vacuum, 11 runs (3 to 27 atoms): 18 to 1,181 s each on 4 vCPUs (AMD EPYC, Intel Xeon).", "relaxation of the lowest candidates by B3LYP-D4 in C-PCM water, in PySCF, 5 runs (3 to 16 atoms): 14 to 154 s each on 4 vCPUs (AMD EPYC, Intel Xeon).", "vibrations by B3LYP-D4 in C-PCM water, in PySCF, 5 runs (3 to 16 atoms): 7 to 362 s each on 4 vCPUs (AMD EPYC).", "search by a learned potential (OrbMol-v2) plus a model of solvation, 3 runs (3 to 10 atoms): 10 to 211 s each on 4 vCPUs (AMD EPYC)."]}